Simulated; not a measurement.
{"formula": "Y2Pt2In", "space_group": "Cmmm", "property": "plasma frequency and Fermi velocity", "method": {"name": "r²SCAN", "program": "The DFT code and BoltzTraP2 26.3.1", "known_error": "In our tests on 28 metals, its plasma frequencies missed the measured ones by 13% in the median and were mostly too high, most of all in the magnets Fe and FeSn, at 1.7 and 2.6 times the measured."}, "notes": ["BoltzTraP2 interpolated the bands from 791 irreducible k-points. The sums over the Fermi surface are at 300 K, without spin–orbit coupling. The plasma frequency is Drude's, unscreened. All electrons are taken to have one mean free path λ, which isn't calculated. Correlations that make electrons heavier are left out."], "caution": "The crystal's structure or ground state is in some doubt; see the notes after the results.", "values": {"plasma_frequency_eV": 4.19, "rms_fermi_velocity_1e5_m_per_s": 5.64, "resistivity_times_mean_free_path_1e-16_ohm_m2": 17.0, "lowest_plasma_frequency_eV": 3.22, "highest_plasma_frequency_eV": 5.02, "resistivity_times_mean_free_path_along_best_axis_1e-16_ohm_m2": 12.5, "resistivity_times_mean_free_path_along_worst_axis_1e-16_ohm_m2": 24.8}, "structure": {"cell": {"a": 4.184, "b": 14.761, "c": 3.685}, "sites": [["Y", "4i", 0, 0.1379, 0], ["Pt", "4j", 0, 0.3133, 0.5], ["In", "2c", 0.5, 0, 0.5]], "relaxed_in": "r²SCAN", "starting_structure": "a calculated one from the Alexandria database"}, "ground_state": {"method": "r²SCAN", "program": "dft", "energy_above_hull_meV_per_atom": 62, "magnetic_order": "none"}, "notes_on_the_results": {"notes": ["The plasma frequency is 5.02 eV along a, 4.12 along c and 3.22 along b, with a root mean square of 4.19. On their own k-mesh, these sums have 0.48 states per eV and atom at the Fermi level.", "The resistivity times λ is 12.5 × 10⁻¹⁶ Ω m² along a, 17.9 along c and 24.8 along b, with a harmonic mean of 17.0.", "The remaining notes are on the crystal's structure and ground state.", "Another structure of this formula, one built by analogy with a form of Ce₂Pt₂In, in space group P4/mbm, lies 32 meV per atom below the crystal."]}, "run_times": {"this_property": ["r²SCAN single point with band energies, 4 runs (5 atoms, 384 k-points): from 15 s (bands at 132 k-points) to 32 s (bands at 320 k-points) on 4 vCPUs (Intel Xeon), summing to 97 s.", "r²SCAN single point with band energies (5 atoms, 384 k-points, bands at 791 k-points): 10 s on 16 vCPUs (Intel Xeon).", "BoltzTraP2, band interpolation and Boltzmann transport, 3 runs (5 atoms, 5 bands): from 5 s (132 irreducible k-points) to 6 s (791 irreducible k-points) on 4 vCPUs (AMD EPYC), summing to 16 s.", "Together these used 10 vCPU-minutes."]}}